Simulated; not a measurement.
{"formula": "AgCuIn2Se4", "space_group": "I-42m", "property": "effective masses", "method": {"name": "HSE06 with spin–orbit coupling and without phonons, as the bare bands' conductivity masses, averaged over each edge's carriers at 300 K", "program": "dft"}, "notes": ["The remaining notes are on the crystal's structure and ground state.", "r²SCAN+rVV10 puts Cu's and Ag's filled d levels too high, so such a compound's gap is typically 0.6 to 1.1 eV too narrow, and can close."], "caution": "Some of these results are doubtful; see the notes after them.", "structure": {"cell": {"a": 5.921, "c": 11.774}, "sites": [["Ag", "2a", 0, 0, 0], ["Cu", "2b", 0, 0, 0.5], ["In", "4d", 0, 0.5, 0.25], ["Se", "8i", 0.2338, 0.2338, 0.3825]], "relaxed_in": "r²SCAN+rVV10", "starting_structure": "a calculated one from the Alexandria database"}, "values": {"electron_mass_mₑ": 0.087, "electron_mass_in_the_lightest_direction_mₑ": 0.085, "electron_mass_in_the_heaviest_direction_mₑ": 0.087, "electron_density_of_states_mass_mₑ": 0.078, "effective_density_of_conduction_states_at_300_K_per_cm3": 5.5e+17, "hole_mass_mₑ": 0.74, "hole_mass_in_the_lightest_direction_mₑ": 0.69, "hole_mass_in_the_heaviest_direction_mₑ": 0.87, "hole_density_of_states_mass_mₑ": 0.63, "effective_density_of_valence_states_at_300_K_per_cm3": 1.2e+19}, "ground_state": {"method": "r²SCAN+rVV10", "program": "dft", "energy_above_hull_meV_per_atom": 6, "magnetic_order": "none"}, "notes_on_the_results": {"notes": ["Electrons at 300 K, from the DFT code's levels in HSE06, with spin–orbit coupling. The sums are on a k-mesh of 77,616 points, which is filled where there are carriers. HSE06's levels were found at 33 distinct points, and give a gap of 0.56 eV. The electrons lie in one valley at Γ.", "Over all their valleys, the conductivity mass is 0.087 mₑ in the ab plane and 0.085 along c, with a harmonic mean of 0.087. The density-of-states mass is 0.078 mₑ, and so the complexity factor is 0.9, which is that mass over the conductivity mass's harmonic mean in all three directions, both unrounded, to the power 3/2. Among the calculated states within 0.1 eV of the edge, the next band lies at least 2.11 eV higher at the same wavevector.", "By our limits, HSE06 was made self-consistent on a thinned k-mesh here. In our tests such a mesh left light masses up to 7% off where the direct gap was under 0.8 eV.", "The least direct gap is only 0.56 eV. Light masses often go nearly as that gap, and then share HSE06's error in it. Their mean at 300 K can be well above the mass at the edge itself.", "Holes at 300 K, from the DFT code's levels in HSE06, with spin–orbit coupling. The sums are on a k-mesh of 5,184 points, which is filled where there are carriers. HSE06's levels were found at 58 distinct points, and give a gap of 0.56 eV. The holes lie in one valley at Γ.", "Over all their valleys, the conductivity mass is 0.69 mₑ in the ab plane and 0.87 along c, with a harmonic mean of 0.74. The density-of-states mass is 0.63 mₑ, and so the complexity factor is 0.8, which is that mass over the conductivity mass's harmonic mean in all three directions, both unrounded, to the power 3/2. Among the calculated states within 0.1 eV of the edge, the next band lies at least 0.05 eV lower at the same wavevector."], "on_the_method": {"known_error": "We have no test on so narrow a gap, and in our tests on 15 crystals without moments and with gaps over 1 eV, HSE06's electron masses were typically 10% from the measured ones, while holes' are less sure."}}, "run_times": {"this_property": ["HSE06 single point with band energies, 2 runs (8 atoms, 75 k-points): 23 s (bands at 1 k-point) and 31 s (bands at 3 k-points) on 16 vCPUs (AMD EPYC).", "HSE06 single point (8 atoms, 75 k-points): 27 s on 16 vCPUs (AMD EPYC).", "r²SCAN single point with band energies, 2 runs (8 atoms, 32 k-points, bands at 35 k-points): 13 s each on 4 vCPUs (AMD EPYC).", "HSE06+SOC single point with band energies, 17 runs (8 atoms, 32 k-points): from 2.5 min (bands at 1 k-point) to 6.3 min (bands at 9 k-points) on 16 vCPUs (AMD EPYC), summing to 65 min.", "Together these used 18 vCPU-hours."]}}